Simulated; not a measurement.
{"formula": "Pb0.622Cd0.378S", "space_group": "Fm-3m", "property": "random alloy", "of": {"alloy": "Pb1-xCdxS", "x": 0.378}, "method": {"name": "r²SCAN+rVV10 on a special quasirandom cell of 90 atoms, at 0 K and without the entropy of mixing; the gap is HSE06's without spin–orbit coupling, self-consistent on one k-point, plus what a dense mesh adds in the end members, and with degenerate band edges averaged", "program": "The DFT code, and icet 4.0 for the arrangement", "known_error": "In our tests on seven alloys with a gap and no moments, whose interaction parameters were between 0 and 0.25 eV, those lay 0.03 eV from measured or fitted values on average, usually above."}, "notes": ["The distances are means over each shared site's 6 nearest atoms.", "The formation energy is relative to fcc Pb, hcp Cd and orthorhombic S₈.", "Our list of phases has no other structure of this formula, so none was compared."], "values": {"band_gap_eV": null, "end_members_gaps_in_this_structure_eV": {"PbS": 0.8, "CdS": 1.24}, "mixing_energy_meV_per_atom": 23.9, "interaction_parameter_eV_per_shared_site": 0.203, "formation_energy_eV_per_atom": -0.676, "density_g_per_cm3": 7.08, "volume_Å3_per_atom": 23.86, "volume_above_vegards_law_percent": 0.5, "mean_nearest_neighbour_distances_Å": {"Pb–S": 2.95, "Cd–S": 2.78}}, "structure": {"cell": {"a": 5.758}, "sites": [[{"Pb": 0.622, "Cd": 0.378}, "4a", 0, 0, 0], ["S", "4b", 0.5, 0.5, 0.5]], "relaxed_in": "r²SCAN+rVV10", "starting_structure": "one between the relaxed PbS and CdS, both begun in the structure of PbS, which is a measured one from the Crystallography Open Database"}, "ground_state": {"method": "r²SCAN+rVV10", "program": "dft", "energy_above_hull_meV_per_atom": 38}, "notes_on_the_results": {"notes": ["Its gap in HSE06 has no value. Taken as they stand, this cell's levels give 1.77 eV, but that is 0.8 eV above the line between the end members' gaps, and so small a cell probably lacks the clusters that would narrow it.", "Among measured and predicted phases the hull is of PbS (Fm-3m) and CdS (P6_3mc), and lies 14 meV per atom below the end members in this structure, from which the mixing energy is taken.", "The structure is the supercell's average, in PbS's symmetry, and the atoms lie up to 0.34 Å from its sites. A learned potential took the relaxation's first steps, and DFT finished it."]}, "run_times": {"this_property": ["r²SCAN+rVV10 single point, 9 runs (2 atoms): from 1 s (1,024 k-points) to 12 s (6×6×6 k-mesh, spin-polarised) on 4 vCPUs, summing to 43 s.", "r²SCAN+rVV10 relaxation, 5 runs (2 atoms): from 3 s (6×6×6 k-mesh, 2 steps) to 15 s (9×9×9 k-mesh, 4 steps) on 4 vCPUs (Intel Xeon), summing to 40 s.", "r²SCAN+rVV10 relaxation (90 atoms, 2×2×2 k-mesh, 8 steps): 18 min on 16 vCPUs (AMD EPYC).", "r²SCAN+rVV10 single point with band energies, 8 runs (2 atoms): from 1 s (8×8×8 k-mesh, bands at 7 k-points) to 4 s (45 k-points, bands at 4 k-points) on 4 vCPUs, summing to 19 s.", "r²SCAN+rVV10 single point with band energies (90 atoms, 1 k-point, bands at 4 k-points): 2.8 min on 16 vCPUs (AMD EPYC).", "r²SCAN+rVV10+SOC single point with band energies, 4 runs (2 atoms): from 8 s (6×6×6 k-mesh, bands at 7 k-points) to 18 s (6×6×6 k-mesh, with a search for the band edges over many further k-points) on 4 vCPUs, summing to 50 s.", "r²SCAN+rVV10+SOC single point with band energies (90 atoms, 1 k-point, bands at 1 k-point): 37 min on 16 vCPUs (AMD EPYC).", "The learned potential PET-MAD, first guess at the structure, which DFT may not use (2 atoms): 7 s on 4 vCPUs (AMD EPYC).", "The learned potential PET-MAD, relaxations of the shaken end members, with the choice of their supercell (90 atoms): 30 s on 4 vCPUs (Intel Xeon).", "HSE06 single point with band energies, 4 runs (2 atoms, bands at 4 k-points): from 8 s (45 k-points) to 46 s (7×7×7 k-mesh) on 16 vCPUs, summing to 74 s.", "icet and the learned potential PET-MAD, search for a special quasirandom structure, and its relaxation to start DFT from (90 atoms): 38 s on 4 vCPUs (Intel Xeon).", "HSE06 single point with unfolded bands (90 atoms, 1 k-point, bands at 1 k-point): 8.8 min on 32 vCPUs (AMD EPYC).", "Together these used 21 vCPU-hours.", "Of these, the runs added for a random alloy's supercell (methods run: r²SCAN+rVV10, a learned potential, HSE06, r²SCAN+rVV10+SOC) used 21 vCPU-hours.", "A calculation may also rest on runs that weren't added for it.", "Its runs, timed or not, include those on its pure end members."]}}